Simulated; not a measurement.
{"formula": "MgNpCl6", "space_group": "R-3", "property": "refractive index and optical absorption", "method": {"name": "r²SCAN+rVV10 by independent particles, moved to HSE06's gap, without excitons, local fields, phonons or spin–orbit coupling", "program": "dft", "known_error": "We have no test on magnets, and in our tests on 54 other crystals with direct gaps over 1.2 eV, it missed the refractive index measured below the gap by 3% on average."}, "notes": ["In a magnet one shift for all transitions is crude, and those within an ion's own shell, which colour many such crystals, are missing. With Np, spin–orbit coupling could lower the edge by anything from almost nothing to about 1.2 eV, and no value from this spectrum is corrected for that. If p, d or f levels of Np form a band edge, spin–orbit coupling mixes them, which can brighten a weak or forbidden transition, though not one that parity forbids. r²SCAN+rVV10 misplaces the f levels of Np, so the transitions from or to them are unreliable.", "Spin–orbit coupling, which is left out, splits a partly filled f shell, and may change the gap and this spectrum markedly.", "The onsets share the error of HSE06's gap. We have no test on such magnets, and in our tests on four magnetic dioxides of actinides HSE06 missed the measured gap by 0.3 eV on average.", "Coordinates of k are in the reciprocal axes of the conventional cell.", "The remaining notes are on the crystal's structure and ground state.", "A partly filled 5f shell has several states in r²SCAN, and a calculation can end in one that is up to 0.1 eV per atom above the lowest, with another gap and another ranking of the magnetic orders.", "The ground state's moments on neptunium are the spins alone, without the orbital moments that spin–orbit coupling brings. The real moments on neptunium, and their order, may be quite different, or they may vanish.", "r²SCAN puts the filled 5f levels of neptunium too high and the empty ones too low, so the real gap may be much wider than r²SCAN's, as it was by 1.5 to 2 eV in our tests of three dioxides.", "r²SCAN+rVV10 can choose the wrong magnetic order, or give one to a crystal that really has none."], "caution": "The crystal's structure or ground state is in some doubt; see the notes after the results.", "values": {"refractive_index_at_long_wavelengths": 1.84, "electronic_permittivity": 3.39, "refractive_index_at_589_nm": 1.88, "refractive_index_at_589_nm_by_polarisation": {"across c": 1.88, "along c": 1.89}, "birefringence_at_long_wavelengths": 0.01, "birefringence_at_589_nm": 0.013, "abbe_number": 27, "onset_of_direct_absorption_at_1_per_μm_eV": 3.43, "onset_above_band_gap_eV": 0.07, "onset_of_direct_absorption_at_10_per_μm_eV": 4.45, "direct_absorption_at_589_nm_per_μm": 0, "efficiency_of_an_ideal_solar_cell_0.5_μm_thick_by_direct_absorption_percent": 1.2}, "structure": {"cell": {"a": 6.308, "c": 17.671}, "sites": [["Mg", "3a", 0, 0, 0], ["Np", "3b", 0, 0, 0.5], ["Cl", "18f", 0.0079, 0.3404, 0.7477]], "relaxed_in": "r²SCAN+rVV10", "starting_structure": "a calculated one from the Alexandria database"}, "ground_state": {"method": "r²SCAN+rVV10", "program": "dft", "energy_above_hull_meV_per_atom": 16, "magnetic_order": "ferromagnetic", "kind_of_order_is_decided_in_this_method": false}, "notes_on_the_results": {"notes": ["Every transition is moved up by 1.63 eV, which makes the least direct gap 3.36 eV, as in HSE06. That is also its band gap.", "The transition across r²SCAN+rVV10's least direct gap, at the zone-boundary point k = (0.5, 0, 0.5), is forbidden or nearly so: its Kane energy 2|p|²/m is under 0.01 eV. No transition at that point up to 3.0 eV higher has a mean Kane energy of 1 eV.", "Up to 10 eV, the mean ε₂, smoothed by 0.1 eV, has peaks of 0.29 at 3.6 eV, 1.5 at 4.6 eV, 3.1 at 6.7 eV and 3.2 at 8.6 eV.", "The remaining notes are on the crystal's structure and ground state.", "The magnetic order is undecided, since the lowest states are too close to rank with confidence."]}, "run_times": {"this_property": ["HSE06 single point with band energies, 2 runs (8 atoms, 48 k-points, bands at 8 k-points, spin-polarised): 3.9 to 4.7 min each on 16 vCPUs (Intel Xeon).", "PBEsol+U single point, 2 runs (8 atoms, 3×3×3 k-mesh, spin-polarised): 8 to 20 s each on 4 vCPUs (Intel Xeon).", "PBEsol+U search for the lowest filling of the orbitals (8 atoms, 3×3×3 k-mesh, spin-polarised, light settings): 23 s on 4 vCPUs (Intel Xeon).", "r²SCAN+rVV10 single point with independent-particle optics, 2 runs (8 atoms, 6×6×6 k-mesh, spin-polarised): 91 s (1 k-point for the optics, 27 empty bands) and 12 min (50 empty bands, k·p interpolation between the k-points) on 16 vCPUs (Intel Xeon).", "Together these used 6.0 vCPU-hours."]}}